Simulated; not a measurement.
{"formula": "NbAl3", "space_group": "I4/mmm", "property": "relaxed structure and ground state", "method": {"name": "PBEsol", "program": "VASP 6.6.1", "in_general": "The crystal is relaxed with density functional theory in VASP, a plane-wave PAW code, using PBEsol, a GGA functional, with spin. DFT starts from a learned potential's guess (PET-MAD or PET-OMat) where that lies near the starting structure, and from the starting structure too where the guess goes far. A few collinear magnetic orders are tried wherever a moment survives, and the relaxation keeps the starting symmetry unless such an order lowers it. All this is at 0 K, for perfectly ordered crystals, without zero-point energy, spin–orbit coupling, a Hubbard U or long-range dispersion forces. VASP gives the energies, forces and stresses, and our own optimiser moves the atoms and the cell, with the stress corrected for the finite cutoff."}, "values": {"volume_Å3_per_atom": 15.67, "density_g_per_cm3": 4.61, "formation_energy_eV_per_atom": -0.427, "band_gap_eV": 0.0, "magnetic_order": "none"}, "structure": {"cell": {"a": 3.825, "c": 8.569}, "sites": [["Nb", "2a", 0, 0, 0], ["Al", "2b", 0, 0, 0.5], ["Al", "4d", 0, 0.5, 0.25]], "relaxed_in": "PBEsol", "starting_structure": "a calculated one from the Materials Project", "before_relaxation": {"space_group": "I4/mmm", "cell": {"a": 3.834, "c": 8.585}, "sites": [["Nb", "2a", 0, 0, 0], ["Al", "2b", 0, 0, 0.5], ["Al", "4d", 0, 0.5, 0.25]]}}, "notes_on_the_results": {"notes": ["Relaxed NbAl₃: space group I4/mmm, 4 atoms in the primitive cell, 15.67 Å³ per atom, 4.61 g/cm³", "Neighbours: Nb has 12 Al (4 at 2.70 and 8 at 2.87 Å) [cuboctahedron]. Al1 has 4 Nb at 2.70 Å and 8 Al at 2.87 Å [cuboctahedron]. Al2 has 8 Al (4 at 2.70 and 4 at 2.87 Å) and 4 Nb at 2.87 Å [cuboctahedron]. The shortest Nb–Nb distance is 3.82 Å.", "Formation energy: −0.427 eV per atom, from bcc Nb (space group Im-3m) and fcc Al (space group Fm-3m).", "Magnetism: no moments survive from a start with parallel spins.", "Band gap (PBEsol): none, as the valence and conduction bands overlap, by at least 0.34 eV. The density of states at the Fermi level, averaged over about 0.1 eV, is 0.15 per eV per atom."]}, "run_times": {"this_calculation": ["VASP, PBEsol single point (4 atoms, 75 k-points, spin-polarised, light settings): 13 s on 16 vCPUs (AMD EPYC).", "The learned potential PET-OMat, finite-difference Hessian to precondition DFT's relaxation, 2 runs (4 atoms): 10 to 11 s each on 4 vCPUs (AMD EPYC).", "VASP, PBEsol relaxation, 2 runs (4 atoms, 3 steps): 31 s (400 k-points) and 58 s (2,025 k-points) on 16 vCPUs (AMD EPYC).", "VASP, PBEsol single point with band energies (4 atoms, 800 k-points, bands at 743 k-points): 58 s on 16 vCPUs (AMD EPYC).", "Together these used 44 vCPU-minutes."]}}